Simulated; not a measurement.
{"formula": "La3As2Te", "space_group": "Immm", "property": "Bader charges", "method": {"name": "r²SCAN+rVV10, with Bader's analysis of the density", "program": "our DFT code", "known_error": "In our tests on over 100 crystals, our DFT code's and VASP's mean charges of an element differed by 0.01 e in the median, and by about 0.3 e at most, in perchlorates, where our DFT code's match a calculation with all the electrons."}, "notes": ["A Bader charge is not an oxidation state: in a salt it's usually smaller, and in an alloy it also counts how the atoms share the space.", "Our own script averages the atoms' charges, and gives any maximum of the density on a bond between two like atoms of a non-metal or metalloid to those atoms.", "Electrons between the atoms, as in an electride, count as an atom's unless the density has a maximum there.", "The values leave out spin–orbit coupling."], "values": {"mean_charges_e": {"La": 1.62, "As": -1.76, "Te": -1.34}, "mean_basin_volumes_Å3": {"La": 23.5, "As": 36.5, "Te": 41.0}}, "structure": {"cell": {"a": 4.405, "b": 6.282, "c": 13.349}, "sites": [["La", "2a", 0, 0, 0], ["La", "4i", 0, 0, 0.3198], ["As", "4j", 0.5, 0, 0.1636], ["Te", "2d", 0.5, 0, 0.5]], "relaxed_in": "r²SCAN+rVV10", "starting_structure": "a guess, made by putting other elements into a known structure and scaling its cell"}, "ground_state": {"method": "r²SCAN+rVV10", "program": "our DFT code", "energy_above_hull_meV_per_atom": 20, "magnetic_order": "none"}, "notes_on_the_results": {"notes": ["The remaining notes are on the crystal's structure and ground state.", "The crystal lies 20 meV per atom above another structure of this formula, one from OQMD in space group P-3m1."]}, "run_times": {"this_property": ["Our DFT code, r²SCAN+rVV10 single point with Bader charges (6 atoms, 480 k-points): 42 s on 4 vCPUs (Intel Xeon)."]}}